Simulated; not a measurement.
{"formula": "HgCdS2", "space_group": "P2_1/m", "property": "electric field gradients and quadrupole couplings", "method": {"name": "r²SCAN+rVV10", "program": "dft", "known_error": "These runs use's own PAW data, which differ from the ground state's."}, "notes": ["The gradients are for atoms at rest. Vzz is the tensor's principal value of largest size. A coupling is the size of eQVzz/h, for the isotope's tabulated quadrupole moment Q (Stone, IAEA, INDC(NDS)-0833, 2021). A site's number counts its element's sites in the structure's order.", "Spin–orbit coupling is left out, which can move the gradients at and beside Hg. In our tests it moved some heavy elements' by next to nothing, and Bi's in Bi₂Se₃ by over half.", "We haven't compared a gradient at Hg with measurement, so the known error doesn't cover it.", "The remaining notes are on the crystal's structure and ground state.", "Without spin–orbit coupling, a narrow gap in r²SCAN+rVV10 of a compound of Sb, Te, Hg or Tl can be too wide as well as too narrow."], "caution": "Some of these results are doubtful; see the notes after them.", "values": {"sites": {"Hg": {"Vzz_1e21_V_per_m2": 55.6, "asymmetry": 0.22, "Vzz_axis": "at 88° to its shortest bond (to S)", "isotope": "201Hg", "quadrupole_coupling_size_MHz": 521, "highest_NQR_line_MHz": 262}, "Cd": {"Vzz_1e21_V_per_m2": 19.6, "asymmetry": 0.41}, "S1": {"Vzz_1e21_V_per_m2": 3.9, "asymmetry": 0.95, "isotope": "33S", "quadrupole_coupling_size_MHz": 6.54, "highest_NQR_line_MHz": 3.73}, "S2": {"Vzz_1e21_V_per_m2": 7.04, "asymmetry": 0.5, "isotope": "33S", "quadrupole_coupling_size_MHz": 11.8, "highest_NQR_line_MHz": 6.15}}}, "structure": {"cell": {"a": 6.265, "b": 3.986, "c": 7.784, "beta": 94.04}, "sites": [["Hg", "2e", -0.0606, 0.25, 0.2155], ["Cd", "2e", 0.5455, 0.25, 0.7134], ["S", "2e", 0.2573, 0.25, 0.9148], ["S", "2e", 0.2679, 0.25, 0.406]], "relaxed_in": "r²SCAN+rVV10", "starting_structure": "a calculated one from the Alexandria database"}, "ground_state": {"method": "r²SCAN+rVV10", "program": "dft", "energy_above_hull_meV_per_atom": 104, "magnetic_order": "none"}, "notes_on_the_results": {"notes": ["Where the asymmetry is near 1, Vzz's sign and axis say little.", "The remaining notes are on the crystal's structure and ground state.", "The crystal's relaxation moved far from the starting structure.", "Another structure of this formula, one built by analogy in space group P-4m2, lies 78 meV per atom below the crystal."]}, "run_times": {"this_property": ["r²SCAN+rVV10 single point with electric field gradients (8 atoms, 200 k-points): 30 s on 4 vCPUs (Intel Xeon)."]}}